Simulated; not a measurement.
{"formula": "HoNi4Au", "space_group": "F-43m", "property": "optical response and colour of a metal", "method": {"name": "r²SCAN", "program": "our DFT code", "known_error": "In our tests on 21 metals, its reflectance near 633 nm missed the measured one by 4 percentage points in the median, but by 19 to 28 in copper, TiN and AuAl₂, and in an earlier test by 38 in VN."}, "notes": ["The spectrum is that of independent particles, without local fields or spin–orbit coupling. The free electrons' damping isn't calculated, but taken as 0.1 eV. The transitions between bands are smeared by 0.1 eV, and their lifetimes, which would smooth peaks and dips, are left out.", "A reflectance is a flat surface's at normal incidence, and the colour is that of its mirror reflection in daylight. They and ε are means over polarisations. The film is free-standing and has that mean ε, and the sunlight is AM1.5G. The sphere is far smaller than the wavelength, and a value for a range is a mean over photon energy.", "These are the figures of the magnetic order that is given, and can change much with that order. The plasma energy and colour can be far off if the moments are false. The 4f electrons of Ho are held in the core, so every transition from or to them is missing.", "The lowest plasmon is taken as the first energy at which ε₁ rises through zero with an ε₂ under 2, or under 5 if that zero is sharp.", "The remaining notes are on the crystal's structure and ground state.", "Ho is calculated as trivalent, with its 4f electrons held in the core, so their moment and levels are left out. Its PAW file is pslibrary's, regenerated with an added f projector that was set by agreement with VASP.", "The ground state's values with spin–orbit coupling are our DFT code's without it, plus the changes that VASP finds in r²SCAN, since our DFT code can't add it with our PAW files that hold 4f electrons in the core."], "caution": "The crystal's structure or ground state is in some doubt; see the notes after the results.", "values": {"unscreened_plasma_energy_of_free_electrons_eV": 3.27, "lowest_plasmon_eV": null, "interband_onset_eV": null, "reflectance_percent": {"450 nm": 58, "550 nm": 65, "633 nm": 66, "650 nm": 66}, "permittivity_at_633_nm": {"ε1": -10, "ε2": 25}, "interband_ε2": {"0.5 eV": 65, "0.75 eV": 48, "1 eV": 53, "1.25 eV": 41, "1.5 eV": 39, "2 eV": 24, "3 eV": 8.1, "5 eV": 6.3}, "plasmonic_quality_−ε1/ε2_at_633_nm": 0.41, "colour_CIELAB": {"L*": 84, "a*": -2, "b*": 7, "C*": 7}, "sunlight_absorbed_by_an_opaque_piece_percent": 36, "daylight_through_a_10_nm_film_percent": 22, "absorption_of_a_small_sphere_in_water_um2_per_um3": {"400 to 700 nm": 20, "700 to 1350 nm": 3.6}, "mean_interband_ε2_from_800_to_2500_nm": 48}, "structure": {"cell": {"a": 6.894}, "sites": [["Ho", "4a", 0, 0, 0], ["Ni", "16e", 0.6241, 0.6241, 0.6241], ["Au", "4c", 0.25, 0.25, 0.25]], "relaxed_in": "r²SCAN", "starting_structure": "a calculated one from the Materials Project"}, "ground_state": {"method": "r²SCAN", "program": "our DFT code", "energy_above_hull_meV_per_atom": 16, "magnetic_order_without_4f_moments": "ferromagnetic"}, "notes_on_the_results": {"notes": ["The mean ε₁ first rises through zero at 0.64 eV, but with an ε₂ of 53 that is too damped to count as a plasmon. The mean ε has no plasmon up to 24 eV.", "Up to 8 eV, the mean ε₂ of the transitions between bands has a local peak of 8.5 at 5.8 eV. It is already over 1 at 0.3 eV, the lowest energy that is looked at, so no onset is given.", "The absorption of a small sphere of it in water has no strong, clear peak between 0.5 and 5 eV, but rises to 69 μm² per μm³ by 5 eV. The sphere's plasmon needs ε₁ near −3.5 and a small ε₂.", "The remaining notes are on the crystal's structure and ground state.", "DFT often gives a metal weak moments, outside its 4f shells, that the real one lacks, so this one's may not be real."]}, "run_times": {"this_property": ["Our DFT code, r²SCAN single point with independent-particle optics (6 atoms, 10×10×10 k-mesh, 52 empty bands, spin-polarised): 8.4 min on 4 vCPUs (AMD EPYC)."]}}